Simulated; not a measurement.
{"formula": "La3NiGa8Al2", "space_group": "Pmmm", "property": "electric field gradients and quadrupole couplings", "method": {"name": "r²SCAN", "program": "our DFT code", "known_error": "In our tests on 74 crystals, 83 quadrupole couplings of various elements lay typically 10% from the measured ones, and within 25% four times in five, though small ones can be far off."}, "notes": ["The gradients are for atoms at rest. Vzz is the tensor's principal value of largest size. A coupling is the size of eQVzz/h, for the isotope's tabulated quadrupole moment Q (Stone, IAEA, INDC(NDS)-0833, 2021). A site's number counts its element's sites in the structure's order.", "The gradient at Ni is less sure than the known error says. In our repeats of gradients over 0.3 × 10²¹ V/m² that passed our other checks, our DFT code's and VASP's sizes differed by over a quarter at 17 of 48 sites of Ni and 12 of 44 of Ir, against 4% of all others."], "values": {"sites": {"La1": {"Vzz_1e21_V_per_m2": 3.6, "asymmetry": 0.75, "isotope": "139La", "quadrupole_coupling_size_MHz": 17.9, "highest_NQR_line_MHz": 3.61}, "La2": {"Vzz_1e21_V_per_m2": -3.49, "asymmetry": 0.27, "isotope": "139La", "quadrupole_coupling_size_MHz": 17.4, "highest_NQR_line_MHz": 3.69}, "Ni": {"Vzz_1e21_V_per_m2": -1.87, "asymmetry": 0.73, "isotope": "61Ni", "quadrupole_coupling_size_MHz": 7.32, "highest_NQR_line_MHz": 3.97}, "Ga1": {"Vzz_1e21_V_per_m2": 0.53, "asymmetry": 0.38, "isotope": "69Ga", "quadrupole_coupling_size_MHz": 2.21, "highest_NQR_line_MHz": 1.13}, "Ga2": {"Vzz_1e21_V_per_m2": 2.3, "asymmetry": 0.29, "isotope": "69Ga", "quadrupole_coupling_size_MHz": 9.53, "highest_NQR_line_MHz": 4.83}, "Ga3": {"Vzz_1e21_V_per_m2": 1.09, "asymmetry": 0.01, "isotope": "69Ga", "quadrupole_coupling_size_MHz": 4.51, "highest_NQR_line_MHz": 2.26}, "Ga4": {"Vzz_1e21_V_per_m2": 6.74, "asymmetry": 0.21, "isotope": "69Ga", "quadrupole_coupling_size_MHz": 27.9, "highest_NQR_line_MHz": 14.0}, "Al": {"Vzz_1e21_V_per_m2": 3.08, "asymmetry": 0.39, "Vzz_axis": "along b", "isotope": "27Al", "quadrupole_coupling_size_MHz": 10.9, "highest_NQR_line_MHz": 3.18}}}, "structure": {"cell": {"a": 4.274, "b": 4.318, "c": 15.432}, "sites": [["La", "1a", 0, 0, 0], ["La", "2s", 0.5, 0, 0.2518], ["Ni", "1d", 0.5, 0, 0.5], ["Ga", "2r", 0, 0.5, 0.1586], ["Ga", "2r", 0, 0.5, 0.3174], ["Ga", "2t", 0.5, 0.5, 0.0808], ["Ga", "2t", 0.5, 0.5, 0.4162], ["Al", "2q", 0, 0, 0.4163]], "relaxed_in": "r²SCAN", "starting_structure": "a calculated one, made by putting other elements into a structure from the Materials Project or the Crystallography Open Database and relaxing it with the learned potential PET-OMat"}, "ground_state": {"method": "r²SCAN", "program": "our DFT code", "energy_above_hull_meV_per_atom": 18, "magnetic_order": "none"}, "notes_on_the_results": {"notes": ["By Löwdin's projections, Al's p orbital along the axis of Vzz holds 0.55 electrons, and the two across it 0.76 each on average. These counts move charge from anions to cations, so they compare only between sites with like neighbours, and to about 0.03 electron. In our tests such counts followed large changes of a gradient, but not always those of about 10%.", "At La1, La2, Ni, Ga1, Ga2, Ga3 and Ga4, a coarser mesh of k-points may change the gradient by up to a quarter, or by 0.04 × 10²¹ V/m² where it is small."]}, "run_times": {"this_property": ["Our DFT code, r²SCAN single point with electric field gradients, 2 runs (14 atoms): 14 s (324 k-points) and 31 s (660 k-points) on 16 vCPUs (AMD EPYC).", "Our DFT code, r²SCAN single point (14 atoms, 324 k-points): 21 s on 16 vCPUs (AMD EPYC).", "Together these used 18 vCPU-minutes."]}}